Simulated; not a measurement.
{"formula": "CoMn2O4", "space_group": "P4_1", "property": "effective masses", "method": {"name": "r²SCAN+U without spin–orbit coupling or phonons, as the bare bands' conductivity masses, averaged over each edge's carriers at 300 K", "program": "The DFT code and BoltzTraP2 26.3.1"}, "notes": ["A carrier's mass is the harmonic mean over directions.", "The distance to the next band is the least at one k-point, among the states within 0.1 eV of the edge.", "A density-of-states mass is that of one band with both spins which would hold as many carriers.", "The moments are held in their order, which a real crystal may have lost at 300 K. Another order, even of nearly the same energy, can halve or double a heavy mass.", "These masses can depend strongly on the U, and with the same U two codes differed by a quarter in one of our tests. Real carriers in such a crystal may hop as small polarons, which are left out.", "The remaining notes are on the crystal's structure and ground state.", "In our tests on oxides, the gap in r²SCAN with a U missed measured ones by 0.5 eV on average, and was about as often too wide as too narrow.", "r²SCAN+U can choose the wrong magnetic order, or give one to a crystal that really has none.", "With a U, an order of the d orbitals can distort a crystal far more than it really does."], "caution": "Some of these results are doubtful; see the notes after them.", "structure": {"cell": {"a": 6.021, "c": 8.32}, "sites": [["Co", "4a", 0.0009, 0.2503, 0], ["Mn", "4a", 0.2467, 0.7515, 0.1237], ["Mn", "4a", 0.2537, 0.4986, 0.7485], ["O", "4a", 0.0353, 0.7253, 0.7469], ["O", "4a", 0.0399, 0.2665, 0.7481], ["O", "4a", 0.2675, 0.4791, 0.9802], ["O", "4a", 0.2694, 0.5175, 0.5181]], "relaxed_in": "r²SCAN+U (U = 2.3 eV on Co and 1.7 eV on Mn)", "starting_structure": "a calculated one from the Open Quantum Materials Database"}, "values": {"electron_mass_mₑ": 1.9, "electron_masses_by_direction_mₑ": {"in the ab plane": 1.7, "along c": 2.9}, "electron_density_of_states_mass_mₑ": 1.1, "effective_density_of_conduction_states_at_300_K_per_cm3": 3e+19, "conduction_bottom_at": "M", "distance_to_the_next_conduction_band_of_its_spin_eV": 0.05, "distance_to_the_conduction_bottom_of_the_other_spin_eV": 1.23, "hole_mass_mₑ": 3.3, "hole_masses_by_direction_mₑ": {"in the ab plane": 5.3, "along c": 1.9}, "hole_density_of_states_mass_mₑ": 3.4, "effective_density_of_valence_states_at_300_K_per_cm3": 1.5e+20, "valence_top_at": "X", "distance_to_the_next_valence_band_of_its_spin_eV": 0.0, "distance_to_the_valence_top_of_the_other_spin_eV": 0.36}, "ground_state": {"method": "r²SCAN+U", "program": "dft", "energy_above_hull_meV_per_atom": 32, "magnetic_order": "ferrimagnetic"}, "notes_on_the_results": {"notes": ["The gap of these bands, 1.00 eV, is well under HSE06's, 1.77, but HSE06 can overstate the gaps of such compounds, so either may be the nearer.", "The remaining notes are on the crystal's structure and ground state.", "The crystal's structure is within 0.1 Å of space group P4_122.", "The crystal's relaxation began in space group P4_122 with 28 atoms in the primitive cell, and didn't keep that symmetry.", "The crystal lies 32 meV per atom above another structure of this formula, one from the Materials Project in space group I4_1/amd."], "on_the_method": {"known_error": "We have no test on magnets or on bands as narrow as its holes', whose masses depend strongly on the functional and the U, and whose real carriers often hop as small polarons."}}, "run_times": {"this_property": ["r²SCAN+U single point with band energies, 7 runs (28 atoms, 144 k-points, spin-polarised): from 38 s (bands at 35 k-points) to 5.3 min (bands at 234 k-points) on 16 vCPUs (Intel Xeon), summing to 20 min.", "BoltzTraP2, band interpolation and Boltzmann transport (28 atoms, 15 bands, 450 irreducible k-points): 11 s on 4 vCPUs (AMD EPYC).", "Together these used 5.4 vCPU-hours."]}}